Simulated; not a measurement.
{"formula": "Sr2Hf3O8", "space_group": "C2/m", "property": "point defect", "of": {"defect": "interstitial H"}, "method": {"name": "DD-RSH-CAM supercell at one k-point, with the atoms held where r²SCAN left them after a search in PBEsol, and corrected for its size", "program": "VASP 6.6.1, with our DFT code for the band gap and the permittivities, and pydefect 0.10.1 for the correction", "known_error": "Hydrogen's levels were 0.13 eV from measured ones on average in eight semiconductors, though in wide gaps it came out deep where a shallow state is also seen."}, "notes": ["Charges from +1 to −1 were calculated, in a supercell of 65 atoms whose images lie 9.9 Å apart. There, at one mean-value k-point, away from Γ, VASP relaxed eleven defect structures with PBEsol, and then, with r²SCAN, the best at each charge that the defect held. A relaxation stops, often at its first step in the second functional, once it is predicted to gain under 4 meV more in the first or 8 meV in the second, and that gain is counted. One that runs out of steps may have up to 50 meV left. The size correction (after Kumagai and Oba) uses a static permittivity of 9.4 to 17.6 by axis.", "VASP then ran DD-RSH-CAM on four of the defect's structures and on the perfect cell, with the atoms held. Those are the states that were stable in r²SCAN or might become so, and the hybrid hasn't tested any other charge. The valence-band top is the perfect cell's highest level, moved by r²SCAN's step from its k-point to the true top, and the gap of 7.6 eV is DD-RSH-CAM's by our DFT code. These values leave out spin–orbit coupling, which hardly changes the ground state's gap. DD-RSH-CAM's share of exact exchange falls from 100% at short range to 28% at long range, which is the inverse of the crystal's electronic permittivity, and is half way between at 0.3 Å. Where a band edge is made of d levels whose shell isn't full, DD-RSH-CAM's gap can be far too wide: by 1 to 3 eV in the monoxides from MnO to NiO (Liu et al., 2020, J. Phys.: Condens. Matter 32, 015502). In our tests it is 0.7 eV too wide in TiO₂, whose shell is empty, and in LiCoO₂, whose cobalt has no moment, it is 6.5 eV where HSE06 gives 4.2.", "Only its likeliest places were calculated, so a lower one may have been missed. Only the nearest neighbours are listed, so longer bonds may be left out.", "The remaining notes are on the crystal's structure and ground state.", "The gap in r²SCAN is typically 20 to 30% too narrow, by our tests."], "values": {"host_band_gap_eV": 7.64, "stable_charges": [1, -1], "transition_levels": [{"charges": "+1/-1", "above_valence_band_eV": 5.53, "below_conduction_band_eV": 2.11}]}, "structure": {"cell": {"a": 11.859, "b": 6.515, "c": 5.451, "beta": 110.71}, "sites": [["Sr", "4i", 0.2798, 0, 0.8409], ["Hf", "2a", 0, 0, 0], ["Hf", "4h", 0, 0.2629, 0.5], ["O", "4i", 0.0961, 0, 0.4071], ["O", "4i", 0.3969, 0, 0.5445], ["O", "8j", 0.1027, 0.2169, 0.8912]], "relaxed_in": "r²SCAN", "starting_structure": "a calculated one from the Alexandria database"}, "ground_state": {"method": "r²SCAN", "program": "our DFT code", "energy_above_hull_meV_per_atom": 69, "magnetic_order": "none"}, "notes_on_the_results": {"notes": ["As the Fermi level rises through the gap, the defect's charge goes from +1 to −1. (+1/−1) lies 5.53 eV above the valence-band top and 2.11 eV below the conduction-band bottom. It takes more than one electron at once (negative U), and there the charge 0 lies 1.36 eV higher.", "Counting from the valence-band top, the study from r²SCAN's energies, in HSE06's gap of 6.0 eV, has (+1/−1) at 4.21 eV. That puts (+1/−1) 1.74 eV below HSE06's conduction-band bottom.", "At a charge of +1, it has 1 O at 0.98 Å. At a charge of −1, it has 2 Hf at 1.89 to 1.99 Å, 4 O at 2.14 to 2.28 Å and 1 Sr at 2.31 Å."]}, "run_times": {"this_property": ["Our DFT code, r²SCAN DFPT permittivity and Born charges with their ground state (13 atoms, 48 k-points, further k-points of its own for the field's response): 15 s on 16 vCPUs (AMD EPYC).", "Our DFT code, RPA@r²SCAN dielectric matrix at one q-point with its ground state (13 atoms, 4 k-points, 822 empty bands, 150 eV screening cutoff): 10 s on 16 vCPUs (AMD EPYC).", "Our DFT code, DD-RSH-CAM single point (13 atoms, 30 k-points): 28 s on 16 vCPUs (AMD EPYC).", "Our DFT code, DD-RSH-CAM's screened stand-in single point with band energies (13 atoms, 30 k-points, bands at 5 k-points): 79 s on 16 vCPUs (AMD EPYC).", "Our DFT code, r²SCAN single point (13 atoms, 48 k-points): 8 s on 4 vCPUs (Intel Xeon 6975P-C).", "Our DFT code, HSE06 single point with band energies (13 atoms, 30 k-points, bands at 5 k-points): 40 s on 16 vCPUs (AMD EPYC).", "Our DFT code, r²SCAN single point with band energies (13 atoms, 135 k-points, bands at 4 k-points): 20 s on 4 vCPUs (Intel Xeon 6975P-C).", "Our DFT code, r²SCAN DFPT Γ-point phonons, permittivity and Born charges with their ground state (13 atoms, 48 k-points, further k-points of its own for the field's response): 5 s on one H100 GPU.", "pydefect, finite-size charge corrections, 19 runs: 2 to 3 s each on 4 vCPUs (AMD EPYC), summing to 42 s.", "Its runs, timed or not, include those on the perfect crystal, and the semilocal search for the defect's structures."]}}